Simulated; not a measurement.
{"formula": "CaCrP2O7", "space_group": "P-1", "property": "lattice thermal conductivity", "of": {"temperature_K": 300}, "method": {"name": "the phonons' Boltzmann equation with three-phonon, four-phonon and isotope scattering but none by spins, and wave-like tunnelling between branches, on forces from r²SCAN+U", "program": "The DFT code, phono3py 4.13 and FourPhonon 1.3, with our own scripts for the force constants", "known_error": "In our test of r²SCAN near 300 K on 44 crystals that are bonded in three dimensions, it lay typically 13% above single crystals' measured values and 50% above polycrystals', and one in ten was off by a factor of 2. None of those was a metal or a magnet, or held hydrogen."}, "notes": ["The crystal is taken as perfectly ordered, and any mixing of its elements on one kind of site, as in a solid solution, would usually lower the conductivity, and greatly if their masses differ widely.", "The conductivity is a mean over directions, for the perfect lattice as it is at 0 K, whether or not that survives to this temperature.", "The force constants were fitted to the forces in 142 randomly displaced supercells, with Born charges found by perturbation theory with PBEsol+U, on the crystal as relaxed in that, with a U of 2.8 eV on Cr.", "The forces are those of the ferromagnetic state that was calculated, at 0 K. Heat that the spins carry is left out, and so is their scattering of phonons. That scattering would lower the lattice's part, above all where the spins are disordered. In our test at 300 K, MnF₂, MnO and MnTe, and NiO and Fe₂O₃ with a U, came out at 0.7 to 1.4 times their measured conductivities, but Cr₂O₃ at 3.4 times.", "The strongest bonds set the cubic forces' share, which says little of a loosely held atom.", "The carriers' medians are weighted by the heat that each mode carries, and that of the free path needn't be the product of the other two. These medians follow whichever modes still carry the heat, so more scattering can raise them.", "The carriers' speed along a direction is only its part that way, and the figures that name no direction are of the mean.", "Branches are counted from the lowest at each wavevector.", "The phonons' mesh has 343 wavevectors, and a listed mode's share of the heat is that of all its equivalent wavevectors together. The modes nearest Γ also stand for the longer waves that the mesh misses, so their shares, and those of the lowest frequencies, depend on the mesh.", "Tunnelling between branches is in the conductivity, and is left out of the shares of the heat and of the medians.", "An element's sites are numbered in the order in which the structure lists them.", "The heat capacity and the diffusivity too are the vibrations' alone.", "Wavevectors q are in the reciprocal axes of the conventional cell.", "The remaining notes are on the crystal's structure and ground state.", "In our tests on oxides, the gap in r²SCAN with a U missed measured ones by 0.5 eV on average, and was about as often too wide as too narrow.", "r²SCAN+U can choose the wrong magnetic order, or give one to a crystal that really has none."], "caution": "The crystal's structure or ground state is in some doubt; see the notes after the results.", "structure": {"cell": {"a": 6.398, "b": 6.45, "c": 7.052, "alpha": 67.43, "beta": 84.96, "gamma": 82.29}, "sites": [["Ca", "2i", 0.151, 0.226, 0.353], ["Cr", "2i", 0.333, 0.3988, 0.7388], ["P", "2i", 0.1611, 0.7359, 0.2377], ["P", "2i", 0.3638, 0.8656, 0.8227], ["O", "2i", 0.0136, 0.4004, 0.7714], ["O", "2i", 0.0908, 0.8848, 0.3562], ["O", "2i", 0.2211, 0.8999, 0.0118], ["O", "2i", 0.2524, 0.7138, 0.7544], ["O", "2i", 0.3516, 0.5625, 0.3227], ["O", "2i", 0.357, 0.109, 0.6641], ["O", "2i", 0.4169, 0.2329, 0.1031]], "relaxed_in": "r²SCAN+U (U = 1 eV on Cr)", "starting_structure": "a calculated one from the Materials Project"}, "values": {"conductivity_W_per_m_K": 3.6, "conductivity_by_axis_W_per_m_K": {"a": 3.4, "b": 4.8, "c": 2.8}, "principal_conductivities_W_per_m_K": [2.1, 3.8, 4.8], "isotopically_pure_conductivity_W_per_m_K": 3.6, "conductivity_in_100_nm_grains_W_per_m_K": 2.9, "conductivity_by_axis_within_one_100_nm_grain_W_per_m_K": {"a": 2.8, "b": 3.9, "c": 2.2}, "frequency_below_which_heat_is_carried_in_100_nm_grains_cm-1": {"50%": 88, "90%": 253}, "percent_of_heat_by_the_lowest_three_branches_in_100_nm_grains": 53, "lattice_thermal_diffusivity_mm2_per_s": 1.6, "isochoric_heat_capacity_MJ_per_m3_K": 2.26, "heat_carriers": {"median_free_path_nm": 16, "median_speed_km_per_s": 3.2, "median_lifetime_ps": 4.5, "percent_of_heat_capacity_that_carries_half_the_heat": 0.97}, "heat_carriers_along_the_best_direction": {"median_speed_km_per_s": 2.5, "median_lifetime_ps": 3.6, "percent_of_heat_capacity_that_carries_half_the_heat": 0.81}, "heat_carriers_along_the_worst_direction": {"median_speed_km_per_s": 1.7, "median_lifetime_ps": 4.2, "percent_of_heat_capacity_that_carries_half_the_heat": 0.64}, "frequency_below_which_heat_is_carried_cm-1": {"50%": 74, "90%": 229}, "percent_of_heat_by_frequency_cm-1": {"0 to 50": 25, "50 to 100": 39, "100 to 150": 14, "150 to 200": 8, "200 to 250": 6, "250 to 300": 4, "over 300": 5}, "percent_of_heat_by_branch": {"1": 19, "2": 22, "3": 21, "4": 4, "5": 3, "6": 3, "7 to 66": 29}, "modes_that_carry_the_most_heat": [{"branch": 3, "at": "q = (0, 1/7, 0)", "equivalent_wavevectors": 2, "frequency_cm-1": 60, "speed_km_per_s": 7.7, "lifetime_ps": 7.7, "percent_of_heat": 2.5}, {"branch": 3, "at": "q = (0, 1/7, 1/7)", "equivalent_wavevectors": 2, "frequency_cm-1": 65, "speed_km_per_s": 7.5, "lifetime_ps": 7.8, "percent_of_heat": 2.4}, {"branch": 2, "at": "q = (0, 1/7, 1/7)", "equivalent_wavevectors": 2, "frequency_cm-1": 37, "speed_km_per_s": 4.8, "lifetime_ps": 19, "percent_of_heat": 2.4}, {"branch": 3, "at": "q = (0, 0, 1/7)", "equivalent_wavevectors": 2, "frequency_cm-1": 40, "speed_km_per_s": 5.5, "lifetime_ps": 15, "percent_of_heat": 2.2}, {"branch": 3, "at": "q = (1/7, 0, 0)", "equivalent_wavevectors": 2, "frequency_cm-1": 56, "speed_km_per_s": 7.1, "lifetime_ps": 7.5, "percent_of_heat": 2.0}, {"branch": 2, "at": "q = (0, 1/7, 0)", "equivalent_wavevectors": 2, "frequency_cm-1": 29, "speed_km_per_s": 3.6, "lifetime_ps": 29, "percent_of_heat": 2.0}, {"branch": 1, "at": "q = (0, 0, 1/7)", "equivalent_wavevectors": 2, "frequency_cm-1": 21, "speed_km_per_s": 3.1, "lifetime_ps": 40, "percent_of_heat": 2.0}, {"branch": 2, "at": "q = (1/7, 0, 0)", "equivalent_wavevectors": 2, "frequency_cm-1": 28, "speed_km_per_s": 3.8, "lifetime_ps": 24, "percent_of_heat": 1.9}], "heat_capacity_weighted_anharmonic_linewidth_percent_of_frequency": 2.1, "cubic_forces_at_classical_thermal_displacements_percent_of_harmonic": 13, "four_phonon_percent_of_heat_carrying_phonons_scattering": 13, "tunnelling_percent_of_conductivity": 14}, "ground_state": {"method": "r²SCAN+U", "program": "dft", "energy_above_hull_meV_per_atom": 26, "magnetic_order": "ferromagnetic", "kind_of_order_is_decided_in_this_method": false}, "notes_on_the_results": {"notes": ["The direction of the lowest principal value lies 29° from the normal to a and b.", "The conductivity would be 14% higher without four-phonon scattering, and unchanged in the relaxation-time approximation.", "Our own correction for the longest sound waves, which phono3py's mesh samples poorly, gives 13% of the conductivity.", "The grains' walls are taken to scatter every phonon. The conductivity in grains includes 0.49 W/(m K) of tunnelling, which was calculated again with the walls' scattering added to the modes' widths. The values by axis within one grain include tunnelling.", "Tunnelling isn't calculated again for the mean values without four-phonon scattering and with one isotope of each element, but is held at 0.49 W/(m K).", "By the fitted force constants, the lowest optical mode at Γ is 87 cm⁻¹, with 52% of its kinetic energy on O (17% on O4), 23% on Cr and 18% on P (12% on P1); and the lowest mode of the waves that double the cell, at q = (0, 1/2, 1/2), is 48 cm⁻¹, with 40% of its kinetic energy on O (14% on O1), 24% on Ca, 20% on Cr and 16% on P (11% on P1). A mode can be low because its atoms are heavy, so these shares needn't show which atom is held most loosely.", "A separate calculation of its harmonic spectrum, by frozen waves, found no imaginary mode at its own wavevectors.", "The remaining notes are on the crystal's structure and ground state.", "Another structure of this formula, a measured one (COD 1534853) in space group P-1 too but with its atoms arranged differently, lies 10 meV per atom below the crystal.", "The magnetic order is undecided, since the lowest states are too close to rank with confidence."]}, "run_times": {"this_property": ["Drawing of randomly displaced supercells: 5 s on 4 vCPUs (AMD EPYC).", "r²SCAN+U single point, 146 runs (spin-polarised): from 14 s (66 atoms, 4 k-points) to 80 s (110 atoms, 2×2×2 k-mesh) on 16 vCPUs, summing to 82 min.", "PBEsol+U single point, 4 runs (22 atoms, spin-polarised): from 14 s (3×3×3 k-mesh, light settings) to 22 s (36 k-points) on 4 vCPUs (AMD EPYC), summing to 76 s.", "PBEsol+U single point (22 atoms, 160 k-points, spin-polarised): 27 s on 16 vCPUs (AMD EPYC).", "PBEsol+U search for the lowest filling of the orbitals, 2 runs (22 atoms, 12 k-points, spin-polarised, light settings): 10 to 30 s each on 4 vCPUs (AMD EPYC).", "PBEsol+U relaxation (22 atoms, 36 k-points, spin-polarised, 6 steps): 15 s on 16 vCPUs (AMD EPYC).", "PBEsol+U single point with band energies, 2 runs (22 atoms, 160 k-points, spin-polarised): 39 s (bands at 52 k-points) and 45 s (bands at 155 k-points) on 16 vCPUs (AMD EPYC).", "PBEsol+U DFPT permittivity and Born charges with their ground state (22 atoms, 72 k-points, spin-polarised): 3.6 min on 16 vCPUs (AMD EPYC).", "phono3py and FourPhonon, phonon Boltzmann transport with three-phonon scattering and randomly sampled four-phonon processes, after a fit of force constants to given forces (22 atoms, 343 three-phonon q-points): 20 min on 16 vCPUs (AMD EPYC).", "Together these used 29 vCPU-hours."]}}